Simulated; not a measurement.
{"formula": "Ca2Rh3Bi", "space_group": "R-3m", "property": "plasma frequency and Fermi velocity", "method": {"name": "r²SCAN", "program": "The DFT code and BoltzTraP2 26.3.1", "known_error": "In our tests on 28 metals, its plasma frequencies missed the measured ones by 13% in the median and were mostly too high, most of all in the magnets Fe and FeSn, at 1.7 and 2.6 times the measured."}, "notes": ["BoltzTraP2 interpolated the bands from 3588 irreducible k-points. The sums over the Fermi surface are at 300 K, without spin–orbit coupling. The plasma frequency is Drude's, unscreened. All electrons are taken to have one mean free path λ, which isn't calculated. Correlations that make electrons heavier are left out."], "values": {"plasma_frequency_eV": 3.47, "rms_fermi_velocity_1e5_m_per_s": 4.25, "resistivity_times_mean_free_path_1e-16_ohm_m2": 18.6, "lowest_plasma_frequency_eV": 3.1, "highest_plasma_frequency_eV": 4.11, "resistivity_times_mean_free_path_along_best_axis_1e-16_ohm_m2": 15.5, "resistivity_times_mean_free_path_along_worst_axis_1e-16_ohm_m2": 20.8}, "structure": {"cell": {"a": 5.653, "c": 12.87}, "sites": [["Ca", "6c", 0, 0, 0.3755], ["Rh", "9d", 0.5, 0, 0.5], ["Bi", "3a", 0, 0, 0]], "relaxed_in": "r²SCAN", "starting_structure": "a calculated one from the Alexandria database"}, "ground_state": {"method": "r²SCAN", "program": "dft", "energy_above_hull_meV_per_atom": 61, "magnetic_order": "none"}, "notes_on_the_results": {"notes": ["The plasma frequency is 3.10 eV in the ab plane and 4.11 along c, with a root mean square of 3.47. On their own k-mesh, these sums have 0.50 states per eV and atom at the Fermi level.", "The resistivity times λ is 20.8 × 10⁻¹⁶ Ω m² in the ab plane and 15.5 along c, with a harmonic mean of 18.6."]}, "run_times": {"this_property": ["r²SCAN single point with band energies, 2 runs (6 atoms, 432 k-points): 14 s (bands at 77 k-points) and 21 s (bands at 189 k-points) on 4 vCPUs (AMD EPYC).", "r²SCAN single point with band energies, 8 runs (6 atoms, 432 k-points): from 8 s (bands at 489 k-points) to 17 s (bands at 1,313 k-points) on 16 vCPUs, summing to 96 s.", "BoltzTraP2, band interpolation and Boltzmann transport, 4 runs (6 atoms, 6 bands): from 5 s (77 irreducible k-points) to 12 s (1,313 irreducible k-points) on 4 vCPUs (AMD EPYC), summing to 28 s.", "BoltzTraP2, band interpolation and Boltzmann transport (6 atoms, 6 bands, 3,588 irreducible k-points): 51 s on 32 vCPUs (Intel Xeon).", "Together these used 57 vCPU-minutes."]}}